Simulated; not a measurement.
{"formula": "Tl2CuNiF6", "space_group": "P4/mmm", "property": "effective masses", "method": {"name": "r²SCAN+U without spin–orbit coupling or phonons, as the bare bands' conductivity masses, averaged over each edge's carriers at 300 K", "program": "The DFT code and BoltzTraP2 26.3.1"}, "notes": ["A carrier's mass is the harmonic mean over directions.", "The distance to the next band is the least at one k-point, among the states within 0.1 eV of the edge.", "Spin–orbit coupling splits a degenerate valence top, and can make the holes' density-of-states mass lighter.", "The moments are held in their order, which a real crystal may have lost at 300 K. Another order, even of nearly the same energy, can halve or double a heavy mass.", "These masses can depend strongly on the U, and with the same U two codes differed by a quarter in one of our tests. Real carriers in such a crystal may hop as small polarons, which are left out.", "The remaining notes are on the crystal's structure and ground state.", "r²SCAN+U can choose the wrong magnetic order, or give one to a crystal that really has none."], "caution": "Some of these results are doubtful; see the notes after them.", "values": {"electron_mass_mₑ": 4.5, "electron_masses_by_direction_mₑ": {"in the ab plane": 3.3, "along c": 19}, "electron_density_of_states_mass_mₑ": 4.1, "effective_density_of_conduction_states_at_300_K_per_cm3": 2.1e+20, "distance_to_the_next_conduction_band_of_its_spin_eV": 3.51, "hole_mass_mₑ": 1.5, "hole_masses_by_direction_mₑ": {"in the ab plane": 1.1, "along c": 7.8}, "hole_density_of_states_mass_mₑ": 3.0, "effective_density_of_valence_states_at_300_K_per_cm3": 1.3e+20, "distance_to_the_next_valence_band_of_its_spin_eV": 0.0}, "structure": {"cell": {"a": 4.001, "c": 8.611}, "sites": [["Tl", "2g", 0, 0, 0.2579], ["Cu", "1c", 0.5, 0.5, 0], ["Ni", "1d", 0.5, 0.5, 0.5], ["F", "2e", 0, 0.5, 0.5], ["F", "2f", 0, 0.5, 0], ["F", "2h", 0.5, 0.5, 0.2623]], "relaxed_in": "r²SCAN+U (U = 2.4 eV on Ni)", "starting_structure": "a calculated one, made by putting other elements into a structure from the Materials Project or the Crystallography Open Database and relaxing it with the learned potential PET-OMat"}, "ground_state": {"method": "r²SCAN+U", "program": "dft", "energy_above_hull_meV_per_atom": 27, "magnetic_order": "antiferromagnetic", "kind_of_order_is_decided_in_this_method": false}, "notes_on_the_results": {"notes": ["Two bands of one spin meet at the valence top, to within 5 meV.", "HSE06 puts a band edge in another valley, so the masses may differ from these.", "The gap of these bands, 0.33 eV, is well under HSE06's, 2.17, but HSE06 can overstate the gaps of such compounds, so either may be the nearer.", "The real crystal may be a metal, without these band edges.", "The magnetic cell is twice as large as the crystal's primitive cell. That folds the bands, so the next band can be the same one, brought from another wavevector.", "The remaining notes are on the crystal's structure and ground state.", "The magnetic order is undecided, since a last start reached a state below the one that is given, and no other orders were tried there.", "The gap depends on the order: in r²SCAN+U and on the same k-points, another state, with a net moment of 1.0 μB per formula unit, has no gap.", "Relaxed from bonds that are long and short in turn from ion to ion, which the starting structure's symmetry forbids, the crystal reaches a state with opposed spins that lies 70 meV per Cu or Ni atom below the state that is given, with a gap of about 1.3 eV. That shifts atoms by up to 0.19 Å, and the gain includes any tilts or other moves that come with it. So it would distort, and the values are the undistorted crystal's.", "The crystal has moments on Cu, which has no U, and in our tests on such compounds the gap in r²SCAN+U was typically a third of HSE06's."], "on_the_method": {"known_error": "We have no test on magnets or on bands as narrow as its electrons', whose masses depend strongly on the functional and the U, and whose real carriers often hop as small polarons."}}, "run_times": {"this_property": ["r²SCAN+U single point with band energies, 5 runs (20 atoms, 360 k-points, spin-polarised): from 20 s (bands at 30 k-points) to 78 s (bands at 320 k-points) on 16 vCPUs (Intel Xeon), summing to 4.1 min.", "BoltzTraP2, band interpolation and Boltzmann transport (20 atoms, 12 bands, 307 irreducible k-points): 4 s on 4 vCPUs (AMD EPYC).", "Together these used 66 vCPU-minutes."]}}